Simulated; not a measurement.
{"formula": "BiMgO3", "space_group": "P2_1/c", "property": "quasiparticle band gap", "method": {"name": "G₀W₀ from r²SCAN, without phonons or spin–orbit coupling, but for the values that name the coupling", "program": "dft", "known_error": "In our tests on nine simple compounds of Tl, Pb or Bi, G₀W₀ from r²SCAN was 0.3 eV too wide on average with spin–orbit coupling."}, "notes": ["For the gap with spin–orbit coupling, each band edge is moved as the coupling moves it in r²SCAN.", "Excitons absorb light below this gap: by some tens of meV in a covalent semiconductor, by up to several tenths of an eV in an oxide, and by 1 to 4 eV where molecular ions or separate groups, such as NO₂⁻ or VO₄³⁻, hold them.", "The DFT code gives the quasiparticle levels, and our own scripts extrapolate them in plane waves and k-points and interpolate them onto a denser mesh of k-points.", "Coordinates of k are in the reciprocal axes of the conventional cell."], "structure": {"cell": {"a": 5.603, "b": 5.657, "c": 9.811, "beta": 124.61}, "sites": [["Bi", "2a", 0, 0, 0], ["Bi", "2d", 0.5, 0, 0.5], ["Mg", "4e", 0.242, 0.0213, 0.7196], ["O", "4e", 0.1278, 0.1422, 0.4613], ["O", "4e", 0.2436, 0.6895, 0.3902], ["O", "4e", 0.4135, 0.1346, 0.2716]], "relaxed_in": "r²SCAN", "starting_structure": "a guess, made by putting other elements into another crystal's structure, and relaxing or resizing it with learned potentials"}, "values": {"band_gap_eV": 2.64, "gap_type": "indirect", "valence_top_at": "zone-boundary point k = (0.5, 0.5, −0.5)", "conduction_bottom_at": "zone-boundary point k = (0, 0.5, 0.5)", "least_direct_gap_eV": 3.03, "least_direct_gap_at": "zone-boundary point k = (0.5, 0, 0)", "numerical_error_eV": 0.07, "quasiparticle_weight_at_valence_top": 0.74, "quasiparticle_weight_at_conduction_bottom": 0.77, "gap_between_the_same_states_in_r²SCAN_eV": 1.69, "gap_between_the_same_states_with_bare_exchange_eV": 8.1, "band_gap_with_spin_orbit_eV": 2.5, "least_direct_gap_with_spin_orbit_eV": 2.94}, "ground_state": {"method": "r²SCAN", "program": "dft", "energy_above_hull_meV_per_atom": 117, "band_gap_eV": 1.69, "band_gap_with_spin_orbit_eV": 1.55, "magnetic_order": "none"}, "notes_on_the_results": {"notes": ["On 32 k-points, with the screening and the empty bands cut off at 100 eV, G₀W₀'s gap is an unconverged 2.58 eV. Extrapolating the mesh, from 8 and 32 points, changes that by −0.02 eV. Extrapolating the basis, by runs with harder PAW files and cutoffs of up to 260 eV on a coarser mesh, and by a remainder that is fitted to higher cutoffs in small cells, changes it by +0.08 eV. The numerical error is about ±0.07 eV, mostly from the basis.", "The remaining notes are on the crystal's structure and ground state.", "Another structure of this formula, one built by analogy with a form of BaBiO₃, in space group R-3, lies 18 meV per atom below the crystal."]}, "run_times": {"this_property": ["G₀W₀@r²SCAN quasiparticle energies with their ground state, 4 runs (20 atoms): from 11 s (2 k-points, 667 bands, 100 eV screening cutoff) to 43 s (2 k-points, 1,334 bands, 165 eV screening cutoff) on 4 vCPUs (AMD EPYC), summing to 1.7 min.", "G₀W₀@r²SCAN quasiparticle energies with their ground state, 2 runs (20 atoms): 33 s (32 k-points, 667 bands, 100 eV screening cutoff) and 36 s (2 k-points, 2,538 bands, 260 eV screening cutoff) on 16 vCPUs (AMD EPYC).", "r²SCAN single point with band energies (20 atoms, 36 k-points, bands at 8 k-points): 12 s on 4 vCPUs (Intel Xeon).", "r²SCAN+SOC single point with band energies (20 atoms, 36 k-points, with a search for the band edges over many further k-points): 18 s on 16 vCPUs (AMD EPYC).", "Together these used 31 vCPU-minutes."]}}